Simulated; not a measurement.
{"formula": "C22H8F8I4", "space_group": "P-1", "property": "electric field gradients and quadrupole couplings", "method": {"name": "r²SCAN+rVV10", "program": "dft", "known_error": "In our tests on 74 crystals, 83 quadrupole couplings of various elements lay typically 10% from the measured ones, and within 25% four times in five, though small ones can be far off."}, "notes": ["The gradients are for atoms at rest. Vzz is the tensor's principal value of largest size. A coupling is the size of eQVzz/h, for the isotope's tabulated quadrupole moment Q (Stone, IAEA, INDC(NDS)-0833, 2021). A site's number counts its element's sites in the structure's order.", "Spin–orbit coupling is left out, which can move the gradients at and beside I. In our tests it moved some heavy elements' by next to nothing, and Bi's in Bi₂Se₃ by over half.", "Our tests had no ²H. Where water or a CH₃, NH₃ or NH₄ group turns, a measured coupling is an average, and can be far smaller.", "The remaining notes are on the crystal's structure and ground state.", "In a crystal of molecules, the gap in r²SCAN+rVV10 was typically 35 to 45% narrower than by G₀W₀ in our tests."], "caution": "Some of these results are doubtful; see the notes after them.", "structure": {"cell": {"a": 5.978, "b": 9.474, "c": 10.872, "alpha": 71.57, "beta": 86.59, "gamma": 82.04}, "sites": [["C", "2i", 0.0282, 0.2752, 0.4206], ["C", "2i", 0.1044, 0.4942, 0.5312], ["C", "2i", 0.1373, 0.6061, 0.5865], ["C", "2i", 0.2339, 0.2636, 0.4827], ["C", "2i", 0.2712, 0.3713, 0.5362], ["C", "2i", 0.3169, 0.1388, 0.0366], ["C", "2i", 0.3165, 0.7608, 0.8917], ["C", "2i", 0.384, 0.082, 0.165], ["C", "2i", 0.3839, 0.7036, 0.0198], ["C", "2i", 0.4304, 0.2446, 0.9459], ["C", "2i", 0.4313, 0.8652, 0.8005], ["H", "2i", -0.0005, 0.8102, 0.6215], ["H", "2i", 0.2952, 0.5968, 0.6347], ["H", "2i", 0.3622, 0.1693, 0.4877], ["H", "2i", 0.4289, 0.3634, 0.5838], ["I", "2i", 0.2114, 0.9248, 0.3009], ["I", "2i", 0.2159, 0.5444, 0.1556], ["F", "2i", 0.1415, 0.0923, -0.0024], ["F", "2i", 0.1408, 0.7136, 0.8528], ["F", "2i", 0.3564, 0.2957, 0.8246], ["F", "2i", 0.3623, 0.9123, 0.6779]], "relaxed_in": "r²SCAN+rVV10", "starting_structure": "a measured one from the Crystallography Open Database"}, "values": {"sites": {"C1": {"Vzz_1e21_V_per_m2": 3.21, "asymmetry": 0.1}, "C2": {"Vzz_1e21_V_per_m2": 2.93, "asymmetry": 0.09}, "C3": {"Vzz_1e21_V_per_m2": 2.99, "asymmetry": 0.24}, "C4": {"Vzz_1e21_V_per_m2": 3.07, "asymmetry": 0.17}, "C5": {"Vzz_1e21_V_per_m2": 3.03, "asymmetry": 0.24}, "C6": {"Vzz_1e21_V_per_m2": 3.84, "asymmetry": 0.58}, "C7": {"Vzz_1e21_V_per_m2": 4.01, "asymmetry": 0.52}, "C8": {"Vzz_1e21_V_per_m2": 1.68, "asymmetry": 1.0}, "C9": {"Vzz_1e21_V_per_m2": -1.68, "asymmetry": 0.84}, "C10": {"Vzz_1e21_V_per_m2": 3.88, "asymmetry": 0.57}, "C11": {"Vzz_1e21_V_per_m2": 4.0, "asymmetry": 0.53}, "H1": {"Vzz_1e21_V_per_m2": 2.86, "asymmetry": 0.05, "isotope": "2H", "quadrupole_coupling_size_MHz": 0.198, "highest_NQR_line_MHz": 0.151}, "H2": {"Vzz_1e21_V_per_m2": 2.83, "asymmetry": 0.06, "isotope": "2H", "quadrupole_coupling_size_MHz": 0.196, "highest_NQR_line_MHz": 0.15}, "H3": {"Vzz_1e21_V_per_m2": 2.87, "asymmetry": 0.06, "isotope": "2H", "quadrupole_coupling_size_MHz": 0.198, "highest_NQR_line_MHz": 0.152}, "H4": {"Vzz_1e21_V_per_m2": 2.85, "asymmetry": 0.06, "isotope": "2H", "quadrupole_coupling_size_MHz": 0.197, "highest_NQR_line_MHz": 0.151}, "I1": {"Vzz_1e21_V_per_m2": 128, "asymmetry": 0.09, "Vzz_axis": "towards a neighbouring C", "isotope": "127I", "quadrupole_coupling_size_MHz": 2122, "highest_NQR_line_MHz": 635}, "I2": {"Vzz_1e21_V_per_m2": 128, "asymmetry": 0.1, "Vzz_axis": "towards a neighbouring C", "isotope": "127I", "quadrupole_coupling_size_MHz": 2124, "highest_NQR_line_MHz": 636}, "F1": {"Vzz_1e21_V_per_m2": 28.4, "asymmetry": 0.17}, "F2": {"Vzz_1e21_V_per_m2": 28.5, "asymmetry": 0.15}, "F3": {"Vzz_1e21_V_per_m2": 28.6, "asymmetry": 0.15}, "F4": {"Vzz_1e21_V_per_m2": 28.6, "asymmetry": 0.14}}}, "ground_state": {"method": "r²SCAN+rVV10", "program": "dft", "energy_above_hull_meV_per_atom": 352, "magnetic_order": "none"}, "notes_on_the_results": {"notes": ["By Löwdin's projections, I1's p orbital along the axis of Vzz holds 1.01 electrons, and the two across it 1.94 each on average; I2's p orbital along the axis of Vzz holds 1.01 electrons, and the two across it 1.94 each on average. These counts move charge from anions to cations, so they compare only between sites with like neighbours, and to about 0.03 electron. In our tests such counts followed large changes of a gradient, but not always those of about 10%.", "Where the asymmetry is near 1, Vzz's sign and axis say little.", "The remaining notes are on the crystal's structure and ground state.", "Its volume ends 8% smaller than in the measured structure from which it began. The calculation leaves out thermal and zero-point expansion."]}, "run_times": {"this_property": ["r²SCAN+rVV10 single point with electric field gradients (42 atoms, 72 k-points): 31 s on 16 vCPUs (Intel Xeon).", "r²SCAN+rVV10 single point (42 atoms, 72 k-points): 40 s on 16 vCPUs (Intel Xeon).", "Together these used 19 vCPU-minutes."]}}